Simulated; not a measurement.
{"formula": "Rh2PdZn9", "space_group": "P4/mmm", "property": "orbital make-up of the electronic states", "method": {"name": "r²SCAN, with Löwdin's projections of the states", "program": "our DFT code", "known_error": "In our tests on 61 crystals, our DFT code and VASP agreed within 0.05 eV on a centre and 1 point on a share nine times in ten, but another choice of orbitals often changes a share by 10 to 60% of itself, and typically moves a centre by 0.1 eV, or by 0.3 for an early metal's d and 0.7 for a metal's p."}, "notes": ["Our DFT code projects the states on free atoms' orbitals, made orthogonal by Löwdin's method, and our own script averages over energy, so counts and shares are approximate.", "A shell's centre is the mean energy of the middle 80% of its filled states, over all its element's atoms, and its marks are the means around their 10% and 90% points. Its count includes its share of the bonds, so a formally empty shell has one too.", "In our tests against measurement (in arXiv:1505.05245 and arXiv:2007.11150), r²SCAN put the d states of Zn and Cd 1.6 to 3.2 eV too high.", "Energies are from the Fermi level, and states are counted down to −12 eV, or −17 for Zn 3d. A shell may have gaps between its marks, so its centre is a mean and needn't be a level. Weight in a distant band can pull a mark far out, and the centre too.", "Densities of states are of both spins, and are converged to about 5%, except beside narrow peaks and in dips. Those at the Fermi level are averaged over about 0.1 eV, so beside a steep edge they take in its tail."], "caution": "Some of these results are doubtful; see the notes after them.", "values": {"filled_shells": {"Rh 4d": {"electrons_per_atom": 8.9, "centre_eV": -2.55, "lower_mark_eV": -4.9, "upper_mark_eV": -1.0}, "Pd 4d": {"electrons_per_atom": 9.6, "centre_eV": -3.53, "lower_mark_eV": -5.6, "upper_mark_eV": -2.1}, "Zn 3d": {"electrons_per_atom": 10.0, "centre_eV": -7.75, "lower_mark_eV": -8.4, "upper_mark_eV": -7.1}}, "states_at_the_fermi_level_per_eV_per_atom": 0.35, "mean_states_per_eV_per_atom_in_ranges_from_the_fermi_level": {"−1.5 to 0 eV": 0.42, "−0.3 to 0 eV": 0.44, "0 to 0.3 eV": 0.3, "0 to 1.5 eV": 0.27}, "shares_at_the_fermi_level_percent": {"Rh 4d": 26, "Pd 4d": 5, "Zn 3d": 2, "the rest": 67}, "states_at_the_fermi_level_per_eV_per_atom_of_its_element": {"Rh 4d": 0.54, "Pd 4d": 0.19, "Zn 3d": 0.01}}, "structure": {"cell": {"a": 3.77, "c": 11.479}, "sites": [["Rh", "2g", 0, 0, 0.339], ["Pd", "1a", 0, 0, 0], ["Zn", "1c", 0.5, 0.5, 0], ["Zn", "2e", 0, 0.5, 0.5], ["Zn", "2h", 0.5, 0.5, 0.3318], ["Zn", "4i", 0, 0.5, 0.1701]], "relaxed_in": "r²SCAN", "starting_structure": "a calculated one from the Alexandria database"}, "ground_state": {"method": "r²SCAN", "program": "our DFT code", "energy_above_hull_meV_per_atom": 24, "magnetic_order": "none"}, "notes_on_the_results": {"notes": ["Within 1.5 eV of the Fermi level the density of states, per eV and atom and averaged over about 0.1 eV, is highest (0.66) at −1.35 eV. It stays above half of that from −1.53 to −0.98 eV, which reaches beyond those 1.5 eV. Within 1.5 eV of the Fermi level it is lowest (0.22) at the upper end of that range.", "The rest of the states lies in shells that aren't named, such as most elements' outer s, or in no orbital, as between the atoms. At the Fermi level it is so large that the named shells are a poor description. Most metals' empty p shells aren't projected on, so their neighbours' counts and shares take in part of that weight."]}, "run_times": {"this_property": ["Our DFT code, r²SCAN single point with density of states (12 atoms, 300 k-points, 1,734-point k-mesh for the density of states): 20 s on 16 vCPUs (AMD EPYC)."]}}